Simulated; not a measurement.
{"formula": "PaNbMoO6", "space_group": "P-31c", "property": "magnetic ordering temperature, exchange couplings and magnons", "method": {"name": "r²SCAN linear response, with a classical Monte Carlo", "program": "The DFT code and UppASD 6.0.2", "known_error": "On insulators it came within a fifth of the measured ordering temperature for 10 of 16 in our first test, but within a quarter for only 3 of 11 in a second, where it gave 0.5 to 5 times the measured one."}, "notes": ["These values belong to the calculated collinear order, which may well not be the real one, and another order would have others.", "The spins are turned slightly, with all the electrons free to relax, and the energy is mapped on E = −Σ J e·e over pairs of unit vectors, so a positive J favours parallel spins.", "The response is on a k-mesh of 72 points, with 372 empty bands and a smearing of 0.05 eV.", "The response leaves out the U with which the crystal was relaxed.", "The model leaves out anisotropy, which can hold a collinear order against a small gain.", "The Curie–Weiss temperature is much rougher than an ordering temperature, and can have the wrong sign where couplings compete.", "A coupling's neighbours are the number of such pairs that an atom of its first site has, on average.", "The values leave out spin–orbit coupling.", "The remaining notes are on the crystal's structure and ground state.", "Few compounds of Pa have been made, so a missing competing phase is likelier than usual.", "The gap in r²SCAN+U may be too narrow, but a U on Mo or W can also open a gap in a crystal that is really a metal.", "r²SCAN+U can choose the wrong magnetic order, or give one to a crystal that really has none."], "caution": "Some of these results are doubtful; see the notes after them.", "structure": {"cell": {"a": 5.512, "c": 8.844}, "sites": [["Pa", "2c", "1/3", "2/3", 0.25], ["Nb", "2d", "2/3", "1/3", 0.25], ["Mo", "2b", 0, 0, 0], ["O", "12i", 0.0225, 0.3467, 0.6286]], "relaxed_in": "r²SCAN+U (U = 2.7 eV on Mo)", "starting_structure": "a calculated one from the Alexandria database"}, "values": {"model_keeps_the_order": false, "mean_spins_with_what_they_induce_μB": {"Nb": 0.95, "Mo": 2.85}}, "ground_state": {"method": "r²SCAN+U", "program": "dft", "energy_above_hull_meV_per_atom": 181, "magnetic_order": "antiferromagnetic"}, "notes_on_the_results": {"notes": ["In this calculation it is an insulator, with a gap of 0.16 eV. That is judged on a k-mesh, between whose points so narrow a gap may close. The moment on Pa (0.16 μB) counts as induced, and not as a spin.", "All of one atom's couplings add up to: Nb +35.7, Mo +34.2 meV. In such a sum each counts as positive where it favours this order. The model fades them out between 7 and 14 Å, and each sum is of the faded ones, though the chief couplings are given whole. Pairs that the crystal's symmetry relates have different couplings in this order, which no Heisenberg model on a rigid lattice would give. One cause may be that the order strains the cell, so that the pairs' lengths differ from those listed by up to 0.11 Å. The couplings are therefore averaged for all but the magnons, and then add up to: Nb −2.93, Mo −1.11 meV. In the model, parallel spins lie 2.8 meV per spin below this order, with the structure held.", "Cooled in UppASD, the model ends in a spiral or canted state, 5.3 meV per spin below this order. In that state the Nb–Mo pairs at 3.88 Å that are parallel in this order have a mean cosine of 0.00, and the Mo–Mo pairs at 4.42 Å that are parallel in this order have a mean cosine of −1.00.", "In a classical Monte Carlo (UppASD) the cooled state orders at 21 K, against 36 K in mean field. Since that state isn't the collinear order that was calculated, neither of its temperatures is given as a value. Couplings from small turns may not hold so far from the calculated order, so they suggest only that turning some spins would lower it.", "With the same couplings, quantum spins that all had one S would have mean-field and Curie–Weiss temperatures (S + 1)/S times as large as these classical ones. But the model's moments differ in size, and if the real spins do too, no such factor holds.", "The remaining notes are on the crystal's structure and ground state.", "The lowest calculated mixture of competing phases rests on the fitted energy of Mo, with which that metal's compounds are usually off by 0.1 eV for each of its atoms, and seldom by over 0.3. Alloys and other metal-rich compounds of Mo are left out in r²SCAN+U, and one of them might lower the mixture.", "In its magnetic order, a distortion strains the crystal by up to 1.0% and shifts atoms by up to 0.06 Å, which is averaged out in the structure that is given.", "The ground state's band edges weren't searched for again with spin–orbit coupling, so its gap with that may be too wide."]}, "run_times": {"this_property": ["r²SCAN single point (36 atoms, 45 k-points, spin-polarised, light settings): 32 s on 16 vCPUs (Intel Xeon).", "r²SCAN single point with exchange couplings (36 atoms, 72 k-points, spin-polarised): 32 min on 32 vCPUs (Intel Xeon).", "UppASD, classical Heisenberg Monte Carlo temperature scan with the model's ground state and spin waves (8 spins and 776 couplings per cell, supercells of some thousands of spins): 27 s on 16 vCPUs (Intel Xeon).", "Together these used 17 vCPU-hours."]}}